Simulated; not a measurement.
{"formula": "HfPtSn", "space_group": "F-43m", "property": "relaxed structure and ground state", "method": {"name": "BLYP", "program": "dft", "in_general": "The crystal is relaxed with density functional theory in a plane-wave PAW code, using BLYP, a GGA functional, with spin. DFT starts from a learned potential's guess (PET-MAD or PET-OMat) where that lies near the starting structure, and from the starting structure too where the guess goes far. A few collinear magnetic orders are tried wherever a moment survives, and the relaxation keeps the starting symmetry unless such an order lowers it. All this is at 0 K, for perfectly ordered crystals, without zero-point energy, spin–orbit coupling, a Hubbard U or long-range dispersion forces."}, "structure": {"cell": {"a": 6.479}, "sites": [["Hf", "4a", 0, 0, 0], ["Pt", "4c", 0.25, 0.25, 0.25], ["Sn", "4b", 0.5, 0.5, 0.5]], "relaxed_in": "BLYP", "starting_structure": "a calculated one from the Open Quantum Materials Database", "before_relaxation": {"space_group": "F-43m", "cell": {"a": 6.37}, "sites": [["Hf", "4a", 0, 0, 0], ["Pt", "4c", 0.25, 0.25, 0.25], ["Sn", "4b", 0.5, 0.5, 0.5]]}}, "values": {"volume_Å3_per_atom": 22.67, "density_g_per_cm3": 12.02, "formation_energy_eV_per_atom": -0.932, "band_gap_eV": 0.88, "least_direct_gap_eV": 1.63, "magnetic_order": "none"}, "notes_on_the_results": {"notes": ["Relaxed HfPtSn: space group F-43m, 3 atoms in the primitive cell, 22.67 Å³ per atom, 12.02 g/cm³", "Neighbours: Hf has 4 Pt at 2.81 Å and 6 Sn at 3.24 Å. Pt has 4 Hf at 2.81 Å and 4 Sn at 2.81 Å. Sn has 4 Pt at 2.81 Å and 6 Hf at 3.24 Å.", "Formation energy: −0.932 eV per atom, from hcp Hf (space group P6_3/mmc), fcc Pt (space group Fm-3m) and grey Sn (space group Fd-3m).", "Magnetism: no moments survive from a start with parallel spins.", "Band gap (BLYP): 0.88 eV, indirect, from Γ to X. The least direct gap is 1.63 eV, at Γ."]}, "run_times": {"this_calculation": ["The learned potential PET-MAD, first guess at the structure, which DFT may not use (3 atoms): 14 s on 4 vCPUs (AMD EPYC).", "BLYP single point, 2 runs (3 atoms): 4 s (5×5×5 k-mesh, spin-polarised) and 4 s (8×8×8 k-mesh) on 4 vCPUs (AMD EPYC).", "BLYP relaxation, 2 runs (3 atoms): 5 s (5×5×5 k-mesh, 4 steps) and 5 s (7×7×7 k-mesh, 3 steps) on 4 vCPUs (AMD EPYC).", "BLYP single point with band energies, 2 runs (3 atoms, 7×7×7 k-mesh): 4 s (bands at 5 k-points) and 6 s (bands at 72 k-points) on 4 vCPUs (AMD EPYC).", "Together these used 2.8 vCPU-minutes."]}}